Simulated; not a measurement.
{"series": "Guests making the same hops into vacancies of amorphous W₄N, in which only the guest changes", "guest": "Si", "host": "amorphous W₄N", "what": "One Si atom on a site of W, hopping into a vacancy of that site's element beside it. A real glass needn't diffuse by vacancies, which can close up, above all when it's warm.", "method": "Plane-wave PAW DFT in our DFT code, in neutral cells at the host's own lattice, with a Gaussian smearing of 0.1 eV and no vibrational terms. r²SCAN relaxed the atoms to about 0.025 eV/Å, and ran climbing-image elastic bands to 0.06, at the one k-point (¼, ¼, ¼) and without the program's default test that a top has only one unstable direction. Its energies are single points with a search for lower electronic states, on a shifted 2×2×2 mesh, with a smooth cutoff centred on 510 eV, and are extrapolated to no smearing. PBEsol and RPBE have the same structures, scaled to the host's volume in that functional, with no relaxation or search of their own, so a very low barrier can come out negative. They start from r²SCAN's state, or for a foreign guest from V to Ni afresh, with a moment on it.", "search": "The learned potential PET-MAD-S 1.6 tried 24 random vacancies, each with up to three of its nearest like atoms. 24 stayed open at both ends of a hop with a barrier, and each took its easiest such hop. r²SCAN ran 12 of them for the host's own atom, and these are among those that it confirmed. So they aren't a fair sample of all its sites, and probably favour that atom over a guest. A guest starts from that atom's band. The potential also relaxed three bowed paths for it, and r²SCAN ran the lowest that went another way, if that was about as low. Other neighbours' hops, and the vacancy's way back round the guest, weren't tried.", "definitions": "The substitution energy is that of exchanging a host atom for the guest, with both elements as reservoirs. It and the binding count from any lower state to which the host relaxed once its atom was put back (host_settled_by_eV). A vacancy's formation energy is against its own element too. The binding is positive where the guest makes the vacancy cheaper to form. The barrier is the path's top over its start. The activation over the host's own atom is the guest's barrier, less that atom's on the same hop and less the binding. An element's reference is its crystal, relaxed in each functional: diamond-type Si; body-centred cubic W. A rate is (kT/h) exp(−barrier/kT), with that prefactor assumed, for a guest that is already at the start. It ignores the hop back, and so is no rate of diffusion. Neighbours lie within 0.45 Å of the sum of the two covalent radii. Charges and volumes are Bader's, and are null where the program warned of unstable basins at or beside the guest, and for Be, whose charges proved erratic. Moments are Hirshfeld's, and in a host that is otherwise no magnet a small one on the cell alone may be an artefact. atoms_near lists those within 3.6 Å of the guest, by their x, y and z from it in Å. band is at the one k-point, and gives each image's distance of the guest from its start in Å, and its energy in eV. Of the other bands, an unfinished one was usually stopped as too high, so its top is no saddle, and one to no well ends under 0.05 eV below its top. band's_warnings are the program's own codes. estimated_change_at_a_relaxed_volume_eV comes from the pressures and the bulk modulus, and isn't included in any value.", "lab_check": "This sort of host hasn't been checked. In metallic glasses, changes between guests in the main method's mean activation over the host's own atom missed those in measured activation energies of diffusion by 105% of their size.", "known_errors": "Sites differ, and one guest's barriers in one host scatter by a median 60% of their mean. A missed path leaves a barrier too high. Twice as many bowed paths from another seed moved 48 barriers by a mean of 0.000 eV (0.0% of their mean size). Going from the one k-point to the mesh moved 1309 barriers of voids and vacancies by a mean of 0.05 eV (5% of their mean size), and a 3×3×3 mesh then moved 16 voids' barriers by a mean of 0.02 eV (1% of their mean size). VASP's r²SCAN, on the same structures, differed from 23 barriers by a mean of 0.005 eV (0.5% of their mean size). The test of a top's order left 13 voids' barriers unchanged, 12 of them in metallic glasses. Three more, in trial cells of nitrides, gave no comparison, as the repeat found a lower start. No larger cell was tried.", "the_host": {"cells": "3 periodic cells with no surface, chosen from four or five for a low energy and no strong Bragg peak, though so small a cell can be partly ordered or demixed. Learned potentials quenched them from the melt (NEP89, under 1 GPa, at about 200 and 600 K/ps; PET-MAD-S 1.6 at about 1000 K/ps), with springs to keep hot anions from pairing. The learned PET-MAD-S 1.6 annealed each briefly and kept whichever of 550 or more local disturbances, swaps of unlike atoms among them, lowered it, and r²SCAN relaxed it to about zero stress. Such a glass can still settle further, and a deposited film can be more porous, less pure or crystalline.", "atoms_in_a_cell": {"N": 20, "W": 80}, "in_r²SCAN_without_spin": {"density_g_cm3": 17.42, "one_cell's_rough_bulk_modulus_GPa": 300, "states_at_the_Fermi_level_per_eV_and_atom": 0.53, "mean_Bader_charges_e": {"N": -1.56, "W": 0.39}}}, "over_the_hops": {"on_W_sites": {"substitution_energy_eV": {"count": 4, "mean": {"r²SCAN": -0.46, "PBEsol": -0.64, "RPBE": -0.42}, "r²SCAN's_range": [-0.99, 0.59], "r²SCAN's_standard_error": 0.36, "methods'_agreement_beyond_0.05_eV": {"on_each_member's_sign": {"agree": 4, "disagree": 0}, "on_each_pair's_order": {"agree": 5, "disagree": 0, "too_close_to_tell": 1}}}, "binding_to_the_vacancy_eV": {"count": 4, "mean": {"r²SCAN": 0.11, "PBEsol": 0.08, "RPBE": 0.09}, "r²SCAN's_range": [-0.06, 0.29], "r²SCAN's_standard_error": 0.08, "methods'_agreement_beyond_0.05_eV": {"on_each_member's_sign": {"agree": 2, "disagree": 0, "too_close_to_tell": 2}, "on_each_pair's_order": {"agree": 6, "disagree": 0}}}, "barrier_eV": {"count": 3, "mean": {"r²SCAN": 0.59, "PBEsol": 0.46, "RPBE": 0.45}, "r²SCAN's_range": [0.32, 0.82], "r²SCAN's_standard_error": 0.15, "methods'_agreement_beyond_0.05_eV": {"on_each_member's_sign": {"agree": 3, "disagree": 0}, "on_each_pair's_order": {"agree": 3, "disagree": 0}}}, "activation_over_the_host's_own_atom_eV": {"count": 3, "mean": {"r²SCAN": -0.33, "PBEsol": -0.29, "RPBE": -0.37}, "r²SCAN's_range": [-0.61, 0.21], "r²SCAN's_standard_error": 0.27, "methods'_agreement_beyond_0.05_eV": {"on_each_member's_sign": {"agree": 3, "disagree": 0}, "on_each_pair's_order": {"agree": 2, "disagree": 0, "too_close_to_tell": 1}}}}}, "hops": [{"hop": 1, "cell": 1, "between_sites_of": "W", "barrier_eV": {"r²SCAN": 0.82, "PBEsol": 0.73, "RPBE": 0.71}, "end_over_start_eV": {"r²SCAN": -0.25, "PBEsol": -0.26, "RPBE": -0.25}, "substitution_energy_eV": {"r²SCAN": -0.99, "PBEsol": -1.11, "RPBE": -0.86}, "binding_to_the_vacancy_eV": {"r²SCAN": -0.06, "PBEsol": -0.05, "RPBE": -0.05}, "activation_over_the_host's_own_atom_eV": {"r²SCAN": -0.61, "PBEsol": -0.58, "RPBE": -0.64}, "barrier_of_the_host's_own_atom_eV": {"r²SCAN": 1.49, "PBEsol": 1.36, "RPBE": 1.4}, "vacancy's_formation_energy_with_no_guest_eV": {"r²SCAN": 2.78, "PBEsol": 2.84, "RPBE": 2.61}, "log10_of_the_hop's_rate_per_s": {"100 °C": {"r²SCAN": 1.8, "PBEsol": 3.1, "RPBE": 3.3, "spread": 1.5}, "400 °C": {"r²SCAN": 7.0, "PBEsol": 7.7, "RPBE": 7.8, "spread": 0.8}}, "in_r²SCAN": {"with_no_vacancy": {"distance_from_the_site_Å": 0.0, "neighbours": {"W": {"count": 11, "shortest_Å": 2.56, "mean_Å": 2.73}}, "charge_e": -0.37, "volume_Å³": 13.5, "moment_μB": 0.0}, "at_the_start": {"neighbours": {"W": {"count": 10, "shortest_Å": 2.52, "mean_Å": 2.73}}, "charge_e": -0.36, "volume_Å³": 14.6, "moment_μB": 0.0, "atoms_near": "W -1.39 -1.53 1.45; W 1.50 1.48 -1.62; W 2.61 0.11 0.60; W -0.96 2.32 -0.92; W -0.59 -0.14 -2.62; W -2.62 -0.28 -0.67; W 0.52 0.16 2.68; W 1.91 -1.51 -1.49; W 1.04 2.47 1.11; W -0.63 -2.56 -1.21; W 1.76 -2.09 1.85"}, "at_the_top": {"neighbours": {"W": {"count": 5, "shortest_Å": 2.48, "mean_Å": 2.54}}, "charge_e": -0.23, "volume_Å³": 15.4, "moment_μB": 0.0, "atoms_near": "W -0.18 1.73 -1.76; W -0.66 -2.32 0.75; W 1.33 -0.59 2.09; W 1.77 1.77 0.50; W -1.92 -1.06 -1.37; W 2.19 0.69 -2.26; W 3.20 -0.61 -0.11; W -2.93 1.46 -0.52; W 0.12 -0.90 -3.20; W -0.66 3.19 0.69; W -3.14 -0.71 1.10; N 2.16 1.27 2.43; W -1.53 -0.74 3.05; W 0.16 1.74 3.04"}, "moving_most_across_the_top": "the guest", "at_the_end": {"neighbours": {"W": {"count": 11, "shortest_Å": 2.64, "mean_Å": 2.75}}, "charge_e": -0.55, "volume_Å³": 14.9, "moment_μB": 0.0}, "jump_Å": 2.39, "neighbours_left_behind": 5, "other_atoms_that_moved_over_1_Å": [], "band": [[0.0, 0.0], [0.0, 0.1], [0.5, 0.31], [1.2, 0.72], [1.9, 0.22], [2.3, -0.18], [2.4, -0.35]], "moved_with_spin": false, "rise_in_the_cell's_pressure_from_start_to_top_GPa": 0.02, "estimated_change_at_a_relaxed_volume_eV": {"barrier": 0.0}}}, {"hop": 2, "cell": 1, "between_sites_of": "W", "barrier_eV": {"r²SCAN": 0.32, "PBEsol": 0.15, "RPBE": 0.15}, "end_over_start_eV": {"r²SCAN": -1.96, "PBEsol": -1.96, "RPBE": -1.88}, "substitution_energy_eV": {"r²SCAN": 0.59, "PBEsol": 0.45, "RPBE": 0.46}, "binding_to_the_vacancy_eV": {"r²SCAN": 0.19, "PBEsol": 0.1, "RPBE": 0.08}, "activation_over_the_host's_own_atom_eV": {"r²SCAN": -0.59, "PBEsol": -0.48, "RPBE": -0.57}, "barrier_of_the_host's_own_atom_eV": {"r²SCAN": 0.72, "PBEsol": 0.54, "RPBE": 0.64}, "vacancy's_formation_energy_with_no_guest_eV": {"r²SCAN": 2.78, "PBEsol": 2.98, "RPBE": 2.64}, "log10_of_the_hop's_rate_per_s": {"100 °C": {"r²SCAN": 8.6, "PBEsol": 10.8, "RPBE": 10.9, "spread": 2.3}, "400 °C": {"r²SCAN": 10.8, "PBEsol": 12.0, "RPBE": 12.1, "spread": 1.3}}, "in_r²SCAN": {"with_no_vacancy": {"distance_from_the_site_Å": 0.7, "neighbours": {"W": {"count": 8, "shortest_Å": 2.43, "mean_Å": 2.67}}, "charge_e": -0.31, "volume_Å³": 14.6, "moment_μB": 0.0}, "at_the_start": {"neighbours": {"N": {"count": 1, "shortest_Å": 1.75, "mean_Å": 1.75}, "W": {"count": 8, "shortest_Å": 2.47, "mean_Å": 2.75}}, "charge_e": 0.59, "volume_Å³": 11.8, "moment_μB": 0.0, "atoms_near": "N 1.28 0.39 -1.13; W -0.19 0.26 2.45; N 0.75 -2.28 -0.61; W -0.15 2.16 -1.43; W -2.10 -0.01 -1.64; W -1.37 -2.31 -0.21; W 1.04 2.31 1.07; W -2.06 1.70 0.79; W 0.71 -2.29 1.56; W 0.54 0.01 -3.11; N -2.31 0.32 2.36; N -3.40 0.16 -0.07; W -0.37 -2.32 -2.58"}, "at_the_top": {"neighbours": {"W": {"count": 6, "shortest_Å": 2.47, "mean_Å": 2.73}}, "charge_e": -0.08, "volume_Å³": 16.3, "moment_μB": 0.0, "atoms_near": "N 0.77 0.79 -2.16; W -1.02 0.07 2.25; W 0.26 2.38 0.77; W -0.82 1.89 -1.68; N -0.05 -2.51 -0.91; W 0.10 -2.47 1.26; W -2.02 -1.97 -0.22; W -2.76 1.37 0.44; W 2.04 -2.34 -0.75; W 2.52 -0.01 -2.14; W -2.51 -0.18 -2.17"}, "moving_most_across_the_top": "the guest", "at_the_end": {"neighbours": {"W": {"count": 9, "shortest_Å": 2.57, "mean_Å": 2.77}}, "charge_e": -0.45, "volume_Å³": 16.5, "moment_μB": 0.0}, "jump_Å": 3.01, "neighbours_left_behind": 7, "other_atoms_that_moved_over_1_Å": [], "band": [[0.0, 0.0], [0.2, 0.21], [0.3, 0.13], [0.4, 0.16], [0.4, 0.04], [0.8, 0.27], [1.6, -0.5], [2.6, -1.83], [3.0, -2.03], [3.0, -1.9], [3.0, -1.88]], "band's_warnings": ["neb_end_point"], "other_bands'_tops_eV": ["0.27"], "moved_with_spin": false, "rise_in_the_cell's_pressure_from_start_to_top_GPa": 0.5, "estimated_change_at_a_relaxed_volume_eV": {"barrier": 0.02}}}, {"hop": 3, "cell": 2, "between_sites_of": "W", "barrier_eV": {"r²SCAN": 0.63, "PBEsol": 0.5, "RPBE": 0.49}, "end_over_start_eV": {"r²SCAN": 0.28, "PBEsol": 0.16, "RPBE": 0.2}, "substitution_energy_eV": {"r²SCAN": -0.74, "PBEsol": -0.85, "RPBE": -0.61}, "binding_to_the_vacancy_eV": {"r²SCAN": 0.02, "PBEsol": 0.01, "RPBE": 0.02}, "activation_over_the_host's_own_atom_eV": {"r²SCAN": 0.21, "PBEsol": 0.18, "RPBE": 0.1}, "barrier_of_the_host's_own_atom_eV": {"r²SCAN": 0.39, "PBEsol": 0.3, "RPBE": 0.37}, "vacancy's_formation_energy_with_no_guest_eV": {"r²SCAN": 1.91, "PBEsol": 2.06, "RPBE": 1.84}, "log10_of_the_hop's_rate_per_s": {"100 °C": {"r²SCAN": 4.4, "PBEsol": 6.2, "RPBE": 6.3, "spread": 1.9}, "400 °C": {"r²SCAN": 8.4, "PBEsol": 9.4, "RPBE": 9.5, "spread": 1.1}}, "in_r²SCAN": {"with_no_vacancy": {"distance_from_the_site_Å": 0.1, "neighbours": {"W": {"count": 11, "shortest_Å": 2.49, "mean_Å": 2.78}}, "charge_e": -0.41, "volume_Å³": 14.6, "moment_μB": 0.0}, "at_the_start": {"neighbours": {"W": {"count": 10, "shortest_Å": 2.61, "mean_Å": 2.83}}, "charge_e": -0.44, "volume_Å³": 17.4, "moment_μB": 0.0, "atoms_near": "W 1.41 2.00 0.91; W -0.19 -2.23 -1.50; W 0.92 -0.61 2.47; W -1.35 -2.10 1.14; W -0.95 0.69 -2.54; W 1.87 1.31 -1.70; W -2.66 -0.86 -0.80; W -0.79 2.66 -0.90; W 1.46 -2.53 0.69; W 3.09 -0.22 0.46; N 2.79 -1.92 -0.70"}, "at_the_top": {"neighbours": {"W": {"count": 5, "shortest_Å": 2.59, "mean_Å": 2.66}}, "charge_e": -0.3, "volume_Å³": 17.3, "moment_μB": 0.0, "atoms_near": "W 2.08 1.54 0.17; W -0.70 -2.50 0.45; W 1.59 -1.14 1.77; W -0.18 2.13 -1.59; W -2.00 -1.24 -1.48; W -0.22 3.11 0.81; N -3.19 0.31 -0.53; W -2.57 2.07 0.43; W -0.34 0.30 -3.34; W -3.08 -0.69 1.28; W -1.56 1.22 2.78; W 0.43 -2.63 -2.16; W 1.28 1.74 2.74; W 2.49 0.86 -2.42"}, "moving_most_across_the_top": "the guest", "at_the_end": {"neighbours": {"W": {"count": 10, "shortest_Å": 2.65, "mean_Å": 2.81}}, "charge_e": -0.39, "volume_Å³": 16.0, "moment_μB": 0.0}, "jump_Å": 1.74, "neighbours_left_behind": 5, "other_atoms_that_moved_over_1_Å": [], "band": [[0.0, 0.0], [0.3, 0.1], [0.7, 0.45], [1.0, 0.6], [1.4, 0.47], [1.7, 0.32], [1.7, 0.27]], "moved_with_spin": false, "rise_in_the_cell's_pressure_from_start_to_top_GPa": 0.03, "estimated_change_at_a_relaxed_volume_eV": {"barrier": 0.0}}}, {"hop": 4, "cell": 3, "between_sites_of": "W", "no_barrier": "From both sites the guest relaxed to within 1 Å of one place, so it makes no hop between them.", "substitution_energy_eV": {"r²SCAN": -0.71, "PBEsol": -1.05, "RPBE": -0.67}, "binding_to_the_vacancy_eV": {"r²SCAN": 0.29, "PBEsol": 0.28, "RPBE": 0.31}, "barrier_of_the_host's_own_atom_eV": {"r²SCAN": 0.61, "PBEsol": 0.49, "RPBE": 0.56}, "vacancy's_formation_energy_with_no_guest_eV": {"r²SCAN": 2.11, "PBEsol": 2.2, "RPBE": 1.99}, "in_r²SCAN": {"with_no_vacancy": {"distance_from_the_site_Å": 0.7, "neighbours": {"W": {"count": 8, "shortest_Å": 2.49, "mean_Å": 2.7}}, "charge_e": -0.54, "volume_Å³": 16.4, "moment_μB": 0.0}, "at_the_start": {"neighbours": {"W": {"count": 5, "shortest_Å": 2.61, "mean_Å": 2.71}}, "charge_e": -0.45, "volume_Å³": 19.9, "moment_μB": 0.0, "atoms_near": "W -1.61 -0.13 2.05; W 0.43 -0.73 -2.48; W 1.76 1.80 -0.99; W 0.94 1.92 1.78; N 2.21 -1.43 1.06; W 0.41 -2.56 1.19; W 3.04 0.46 1.10; W 2.98 -1.08 -1.02; W -1.92 -1.87 -2.11; N 0.36 3.27 -1.17; W -1.65 2.75 1.41; W -2.87 -2.04 0.42"}}}], "run_times": ["r²SCAN relaxations and elastic bands in our DFT code, for a hop into a vacancy, 3 runs (99 atoms): 30 to 52 s each on one H200.", "searches for lower electronic states, and single points in r²SCAN, PBEsol and RPBE, in our DFT code, 7 runs (99 to 100 atoms): 28 to 94 s each on one H200.", "a search for paths on the learned potential PET-MAD-S 1.6, 4 runs (99 atoms): 497 to 601 s each on 4 vCPUs (AMD EPYC).", "r²SCAN relaxations and elastic bands in our DFT code, for a hop into a vacancy, 5 runs (99 atoms): 27 to 73 s each on one H100.", "searches for lower electronic states, and single points in r²SCAN, PBEsol and RPBE, in our DFT code, 8 runs (99 to 100 atoms): 30 to 101 s each on one H100.", "r²SCAN relaxations in our DFT code, of a guest on the host's site, 4 runs (100 atoms): 274 to 381 s each on 8 vCPUs (AMD EPYC, Intel Xeon).", "r²SCAN relaxation of an element's crystal in our DFT code, 2 runs (1 to 2 atoms): 6 to 9 s each on 8 vCPUs (AMD EPYC).", "PBEsol relaxation of an element's crystal in our DFT code, 2 runs (1 to 2 atoms): 5 to 7 s each on 8 vCPUs (AMD EPYC).", "RPBE relaxation of an element's crystal in our DFT code, 2 runs (1 to 2 atoms): 6 to 8 s each on 8 vCPUs (AMD EPYC)."]}